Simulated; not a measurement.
{"what": "The passage of one Li atom through monolayer h-BN with a single B vacancy, at 2% biaxial tension.", "series": ["Metals through monolayer h-BN with a single B vacancy, at 2% biaxial tension (the metal changes)", "Li through monolayer h-BN with a single B vacancy, under biaxial tension (the strain changes)"], "method": "Plane-wave PAW DFT in our DFT code, with a smooth cutoff about 510 eV, Gaussian smearing of 0.01 eV, a dipole correction and a search for lower electronic states at each minimum and top. Structures, and every value that names no other method, are from r²SCAN+rVV10 on Γ alone, at its own lattice constant. The values of HSE06+rVV10, rev-vdW-DF2, RPBE are single points at those structures, and not their own minima or saddles. HSE06's rVV10 has our DFT code's own fitted damping. RPBE has no dispersion. The periodic cell is neutral, with one guest, and the sheet free-standing, with no substrate, metal film or field. Energies are static, with no zero-point or thermal terms, and with collinear spin and no spin–orbit coupling.", "search": "The learned potential PET-MAD-S 1.6 proposed the structures: it dropped the atom on up to ten spots of each face (or of one, where they're alike) and put it at 16 random places in the sheet, all within 2.3 Å of the defect's middle, and relaxed 2 ways through, of which 1 had its minima relaxed in DFT. The minima and tops given here were then relaxed in r²SCAN+rVV10, with every atom free and the cell fixed, the tops by a climbing elastic band. The atom was also dropped into the widest channel in r²SCAN+rVV10 itself. The path is the lowest over all those hops, which may be joined through copies by symmetry. Hops that looked far lower than the highest weren't climbed. No path was tried on which the atom stays behind in place of one of the sheet's, so a lower route may exist.", "lab_check": "The barriers are unchecked, as we found no measured one for a metal's passage through a known opening. Against related measurements, mostly on supported sheets or bulk crystals, r²SCAN+rVV10 missed two of our marks. Taking a top under the free atom's energy plus 0.3 eV as passable, it gave 4 of 5 reported outcomes (3 of them inferred with DFT's help), but not the only one that was blocked, Au at bilayer silica. For K on graphene it gave a binding 46% (0.46 eV) stronger, and a height just over 7% lower, than those on graphite, against marks of 25% and 7%. It met our marks on 6 bond lengths in graphene's holes (1.2% off on average; 4 are EXAFS fits of N-doped carbon powders) and on adatoms' sites and magnetism (5 of 6 right, but not Co's site).", "known_errors": "The search can miss a lower path or minimum. A second one, with other random starts and twice the effort, moved 5 of 58 random cases' barriers by over 0.1 eV: one down by 0.4 eV (53%), and four up by 8 to 14%. Another learned potential led DFT to a barrier over 0.1 eV lower in 2 of 27 (by 4 to 5%), and to such a deeper minimum in 1 of 28 (by 7% of its binding). Cells about twice as large moved 10 barriers by 0.05 eV on average (1.5% of their mean, but 45% of the smallest), and their binding energies by up to 7%, though the cases that depend most on the k-mesh weren't among them. In 4 cases VASP, on the same structures, differed by up to 0.02 eV in the barrier (at most 8%) and up to 0.13 eV in the binding energy (29% of that one).", "definitions": "A minimum counts if the guest has pulled none of the sheet's atoms from its place and lies within 3.1 Å of the defect's axis, or else only where no other was found. A landing is the lowest such one that an atom dropped from that side relaxed into, which can lie within the sheet, or at which the proposed paths stopped at over 0.5 Å from the middle on that side, if the way from there has the same top. A barrier is the path's top over that landing, so it leaves out the energy to get away again afterwards. The binding energy is the free atom's and the empty sheet's, less that of the deepest minimum that counts, which needn't lie on the path. A height is over the sheet's middle plane, as that lies about the atom. The solid metal is bcc Li.", "empty_sheet": {"cell": "N36B35", "unstrained_lattice_constant_A": 2.499, "faces_are_alike": true, "widest_straight_channel_radius_to_the_nuclei_A": 1.67, "buckling_A": 0.0, "cell_moment_muB": {"r²SCAN+rVV10": 1.0, "HSE06+rVV10": 1.0, "rev-vdW-DF2": 1.0, "RPBE": 1.0}, "highest_filled_and_lowest_empty_level_from_the_upper_vacuum_eV": {"r²SCAN+rVV10": [-6.12, -4.8], "HSE06+rVV10": [-6.67, -4.45]}, "about": "This is the lowest form that was found from starts near the plain cut. One whose atoms have hopped to other sites could be lower.", "largest_move_as_the_opening_relaxed_A": 0.23}, "free_atom_moment_muB": {"r²SCAN+rVV10": 1.0, "HSE06+rVV10": 1.0, "rev-vdW-DF2": 1.0, "RPBE": 1.0}, "outcome": "In r²SCAN+rVV10 the opening holds the atom 4.9 eV more tightly than the perfect sheet does, so getting away costs more than passing.", "energies": {"barrier_from_above_eV": {"r²SCAN+rVV10": 1.36, "HSE06+rVV10": 1.38, "rev-vdW-DF2": 1.33, "RPBE": 1.37}, "binding_energy_eV": {"r²SCAN+rVV10": 5.04, "HSE06+rVV10": 4.99, "rev-vdW-DF2": 5.21, "RPBE": 4.87}, "top_over_the_free_atom_eV": {"r²SCAN+rVV10": -3.69, "HSE06+rVV10": -3.61, "rev-vdW-DF2": -3.88, "RPBE": -3.5}, "deepest_minimum_over_the_solid_metal_eV": {"r²SCAN+rVV10": -3.42}, "top_over_the_solid_metal_eV": {"r²SCAN+rVV10": -2.06}, "deepest_minimum_over_an_adatom_on_the_perfect_sheet_eV": {"r²SCAN+rVV10": -4.89, "HSE06+rVV10": -4.85, "rev-vdW-DF2": -5.04, "RPBE": -4.93}, "top_over_an_adatom_on_the_perfect_sheet_eV": {"r²SCAN+rVV10": -3.54, "HSE06+rVV10": -3.47, "rev-vdW-DF2": -3.71, "RPBE": -3.56}}, "agreement": {"barrier_from_above": "The 4 functionals span 0.05 eV (4% of r²SCAN+rVV10's value), and agree on the sign.", "binding_energy": "The 4 functionals span 0.34 eV (7% of r²SCAN+rVV10's value), and agree on the sign.", "top_over_the_free_atom": "The 4 functionals span 0.38 eV (10% of r²SCAN+rVV10's value), and agree on the sign."}, "rates": {"about": "log₁₀ of the passages a second of an atom at the upper landing, by Arrhenius's law with an assumed, and not calculated, attempt frequency of 10¹³ per second. It leaves out getting away on the far side, and the atom's leaving by easier ways.", "at_100_C": {"r²SCAN+rVV10": -5.4, "HSE06+rVV10": -5.6, "rev-vdW-DF2": -5.0, "RPBE": -5.5, "spread_in_decades": 0.7}, "at_400_C": {"r²SCAN+rVV10": 2.8, "HSE06+rVV10": 2.7, "rev-vdW-DF2": 3.0, "RPBE": 2.7, "spread_in_decades": 0.4}}, "landing_from_above": {"height_A": 1.24, "nearest_neighbours_A": {"N": [1.97, 1.97, 1.97]}, "guest_hirshfeld_moment_muB": 0.02, "guest_bader_charge_e": 0.9, "largest_move_of_a_sheet_atom_A": 0.23, "cell_moment_muB": {"r²SCAN+rVV10": 2.0, "HSE06+rVV10": 2.0, "rev-vdW-DF2": 2.0, "RPBE": 2.0}, "highest_filled_and_lowest_empty_level_from_the_upper_vacuum_eV": {"r²SCAN+rVV10": [-5.76, -4.38], "HSE06+rVV10": [-6.15, -4.11]}}, "top_of_the_path": {"height_A": -0.02, "nearest_neighbours_A": {"N": [1.77, 1.78, 1.78]}, "guest_hirshfeld_moment_muB": 0.07, "guest_bader_charge_e": 0.87, "largest_move_of_a_sheet_atom_A": 0.53, "cell_moment_muB": {"r²SCAN+rVV10": 2.0, "HSE06+rVV10": 2.0, "rev-vdW-DF2": 2.0, "RPBE": 2.0}, "highest_filled_and_lowest_empty_level_from_the_upper_vacuum_eV": {"r²SCAN+rVV10": [-5.98, -5.42], "HSE06+rVV10": [-6.43, -5.26]}, "energy_of_bending_the_sheet_alone_eV": 0.35}, "path": {"about": "From above to below, in r²SCAN+rVV10. Energies count from the landing from above, and the images' include the smearing's entropy.", "steps": [{"minimum_eV": 0.0, "height_A": 1.24, "nearest_neighbours_A": {"N": [1.97, 1.97, 1.97]}}, {"hop": "climbed", "top_eV": 1.36, "images_height_A": [1.24, 0.94, -0.02, -0.89, -1.24], "images_eV": [0.0, 0.28, 1.36, 0.31, 0.0], "images_cell_moment_muB": [2.0, 2.0, 2.0, 2.0, 2.0]}, {"minimum_eV": 0.0, "height_A": -1.24, "nearest_neighbours_A": {"N": [1.97, 1.97, 1.97]}}], "crosses_this_far_from_the_axis_A": 0.1}, "structures": {"about": "Cartesian positions in Å, from r²SCAN+rVV10, of the guest and of 24 of the sheet's atoms about its way.", "cell": [[15.296, 0.0, 0.0], [-7.648, 13.247, 0.0], [0.0, 0.0, 14.0]], "empty": ["N 1.46 -0.86 0.00", "B -1.32 2.24 0.00", "N -0.01 1.70 0.00", "N -1.29 3.72 0.00", "B 1.28 -2.26 0.00", "N 2.58 -2.98 0.00", "B 2.58 0.01 0.00", "N 3.86 -0.75 0.00", "B 1.30 2.23 0.00", "N 2.56 1.48 0.00", "B 0.00 4.44 0.00", "N 1.28 3.71 0.00", "B 3.84 -2.22 0.00", "B 3.83 2.21 0.00", "N -3.85 -0.74 0.00", "B -3.83 -2.21 0.00", "N -2.57 -2.96 0.00", "B -2.58 0.03 0.00", "N -1.45 -0.84 0.00", "B -3.84 2.22 0.00", "N -2.57 1.49 0.00", "B 0.00 -4.44 0.00", "B -1.27 -2.25 0.00", "N 0.00 -2.97 0.00"], "landing_from_above": ["Li 0.00 0.00 1.32", "N 1.41 -0.81 0.21", "B -1.29 2.23 0.04", "N 0.00 1.62 0.21", "N -1.28 3.71 0.00", "B 1.29 -2.23 0.04", "N 2.57 -2.97 0.00", "B 2.57 0.00 0.04", "N 3.85 -0.74 0.00", "B 1.29 2.23 0.04", "N 2.56 1.48 0.00", "B 0.00 4.43 0.00", "N 1.28 3.71 0.00", "B 3.84 -2.21 0.00", "B 3.83 2.21 -0.02", "N -3.85 -0.74 0.00", "B -3.84 -2.21 0.00", "N -2.57 -2.97 0.00", "B -2.58 0.00 0.04", "N -1.41 -0.81 0.21", "B -3.83 2.21 -0.02", "N -2.56 1.48 0.00", "B 0.00 -4.42 -0.02", "B -1.29 -2.23 0.04", "N 0.00 -2.96 0.00"], "top_of_the_path": ["Li 0.09 -0.11 -0.07", "N 1.60 -0.92 -0.51", "B -1.29 2.25 0.03", "N -0.02 1.66 -0.02", "N -1.30 3.73 0.03", "B 1.32 -2.29 -0.16", "N 2.60 -2.99 -0.04", "B 2.64 0.01 -0.18", "N 3.89 -0.75 -0.05", "B 1.27 2.25 -0.03", "N 2.56 1.47 -0.08", "B -0.01 4.44 0.01", "N 1.28 3.72 -0.01", "B 3.86 -2.23 -0.03", "B 3.83 2.21 -0.03", "N -3.89 -0.74 0.05", "B -3.85 -2.21 0.03", "N -2.59 -2.97 0.02", "B -2.62 0.01 0.12", "N -1.50 -0.84 0.26", "B -3.84 2.22 0.04", "N -2.58 1.49 0.07", "B 0.00 -4.42 -0.01", "B -1.31 -2.24 0.06", "N 0.00 -2.94 -0.04"]}, "run_times": ["relaxation with r²SCAN+rVV10 in our DFT code (2 atoms): 4 s on 8 vCPUs (AMD EPYC).", "starting structures, relaxed by the learned potential PET-MAD-S 1.6 (71 atoms): 70 s on 4 vCPUs (AMD EPYC).", "r²SCAN+rVV10 relaxations in our DFT code, with searches for lower electronic states, 17 runs (71 to 72 atoms): 91 to 482 s each on 16 vCPUs (AMD EPYC, Intel Xeon).", "a search for resting places and paths, by the learned potential PET-MAD-S 1.6 (72 atoms): 242 s on 8 vCPUs (AMD EPYC).", "r²SCAN+rVV10 climbing elastic band in our DFT code, with a search for lower electronic states at its top (72 atoms): 1,164 s on 16 vCPUs (Intel Xeon).", "single points in our DFT code, with searches for lower electronic states, by r²SCAN+rVV10, rev-vdW-DF2, RPBE, 4 runs (1 to 72 atoms): 37 to 386 s each on 16 vCPUs (AMD EPYC, Intel Xeon).", "HSE06+rVV10 single point in our DFT code, started from r²SCAN+rVV10's, with searches for lower electronic states, 3 runs (1 to 72 atoms): 12 to 29 s each on one H100.", "single points in our DFT code, with searches for lower electronic states, by r²SCAN+rVV10 (71 atoms): 224 s on 16 vCPUs (Intel Xeon).", "HSE06+rVV10 single point in our DFT code, started from r²SCAN+rVV10's, with searches for lower electronic states (71 atoms): 20 s on one H200.", "r²SCAN+rVV10 relaxation of the solid metal in our DFT code (1 atoms): 8 s on 8 vCPUs (AMD EPYC)."]}